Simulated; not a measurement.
{"formula": "HfNi4Ru", "space_group": "F-43m", "property": "relaxed structure and formation energy", "method": {"name": "r²SCAN", "program": "dft", "known_error": "On magnetic metals in our tests, it missed measured formation enthalpies by 0.08 eV per atom and volumes by 2% on average. Its competing phases and elements may have used any of our builds. Put on one zero, their energies agreed within 0.13 meV per atom in nine of ten, but about one magnetic run in fifty ended in another state."}, "notes": ["A learned potential took the relaxation's first steps, and DFT finished it. No distortion of lower symmetry was looked for, except any that an order of spins or orbitals brings, so the crystal may be unstable against one.", "The values with spin–orbit coupling rest on a further run, with no atom moved and the spins started along c. All the others leave it out.", "The hull is built from a list of measured and predicted phases of these elements, in the same method. Most of those were relaxed by a learned potential and then loosely by DFT, which in a few left the potential's cell as it was.", "In our tests the cohesive energies of 22 transition metals missed by 0.4 eV per atom on average, and a compound carries its elements' errors in proportion.", "The states at the Fermi level are averaged over about 0.1 eV.", "The formation energy is relative to hcp Hf, ferromagnetic fcc Ni and hcp Ru.", "Our list of phases has no other structure of this formula, so none was compared.", "The magnetic orders were compared without spin–orbit coupling, which is strong on Ru, and can change which is lowest.", "r²SCAN can give a metal moments that are too large, or that the real one lacks, and can choose the wrong order."], "values": {"formation_energy_eV_per_atom": -0.269, "energy_above_hull_meV_per_atom": 65, "cohesive_energy_eV_per_atom": 5.48, "band_gap_eV": 0.0, "states_at_fermi_level_per_eV_per_atom": 1.26, "unenhanced_sommerfeld_coefficient_mJ_per_K2_per_mol_of_atoms": 2.98, "density_g_per_cm3": 11.39, "volume_Å3_per_atom": 12.49, "magnetic_order": "ferromagnetic", "kind_of_order_is_decided_in_this_method": true, "net_moment_μB_per_formula_unit": 2.64, "formation_energy_with_spin_orbit_eV_per_atom": -0.272, "band_gap_with_spin_orbit_eV": 0.0, "states_at_fermi_level_with_spin_orbit_per_eV_per_atom": 1.26, "dimensions_of_bonding": 3, "is_polar": false, "nearest_neighbours_Å": {"Ni–Ni": 2.35, "Ni–Ru": 2.77, "Hf–Ni": 2.78}, "neighbours": {"Hf": "12 Ni at 2.78 Å and 4 Ru at 2.90 Å", "Ni": "6 Ni (3 at 2.35 and 3 at 2.39 Å), 3 Ru at 2.77 Å and 3 Hf at 2.78 Å [icosahedron]", "Ru": "12 Ni at 2.77 Å and 4 Hf at 2.90 Å"}, "lowest_mixture_of_other_formulas": [{"formula": "HfNi3", "space_group": "P6_3/mmc", "share_of_atoms": 0.667, "formation_energy_eV_per_atom": -0.501}, {"formula": "Ni", "share_of_atoms": 0.167}, {"formula": "Ru", "share_of_atoms": 0.167}], "energy_above_that_mixture_meV_per_atom": 65}, "structure": {"cell": {"a": 6.693}, "sites": [["Hf", "4a", 0, 0, 0], ["Ni", "16e", 0.624, 0.624, 0.624], ["Ru", "4c", 0.25, 0.25, 0.25]], "relaxed_in": "r²SCAN", "before_relaxation": {"source": "a calculated one from the Alexandria database", "space_group": "F-43m", "cell": {"a": 6.746}, "sites": [["Hf", "4a", 0, 0, 0], ["Ni", "16e", 0.6242, 0.6242, 0.6242], ["Ru", "4c", 0.25, 0.25, 0.25]]}}, "run_times": {"relaxation_and_ground_state": ["The learned potential PET-OMat, first guess at the structure, which DFT may not use (6 atoms): 11 s on 4 vCPUs (Intel Xeon).", "r²SCAN single point, 12 runs: from 7 s (6 atoms, 432 k-points, light settings) to 51 s (12 atoms, 216 k-points, spin-polarised, light settings) on 4 vCPUs (Intel Xeon), summing to 4.4 min.", "r²SCAN single point, 2 runs (12 atoms, spin-polarised): 42 s (216 k-points, light settings) and 48 s (864 k-points) on 16 vCPUs.", "r²SCAN relaxation (6 atoms, 8×8×8 k-mesh, spin-polarised, 4 steps): 24 s on 4 vCPUs (Intel Xeon).", "r²SCAN relaxation (12 atoms, 256 k-points, spin-polarised, 6 steps): 46 s on 16 vCPUs (Intel Xeon).", "r²SCAN single point, 2 runs (12 atoms, 216 k-points, spin-polarised, light settings): 8.3 to 10 min each on 4 vCPUs (Intel Xeon).", "r²SCAN single point with band energies (6 atoms, 12×12×12 k-mesh, bands at 108 k-points, spin-polarised): 51 s on 4 vCPUs (Intel Xeon).", "r²SCAN single point with density of states (6 atoms, 6×6×6 k-mesh, 12×12×12 k-mesh for the density of states, spin-polarised): 23 s on 4 vCPUs (Intel Xeon).", "r²SCAN+SOC single point with density of states (6 atoms, 6×6×6 k-mesh, 12×12×12 k-mesh for the density of states): 41 s on 16 vCPUs (Intel Xeon).", "Together these used 2.4 vCPU-hours."]}}